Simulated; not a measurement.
{"step": "Ru(PhEt)(chd)* → Ru(chd)* + PhEt*", "covered_by": "NH*, 6 in the cell, or 3.8 a nm²", "abbreviations": {"PhEt": "ethylbenzene, C8H10", "chd": "1,3-cyclohexadiene, C6H8"}, "face": "Ru(0001)", "about": "Part of a network of reactions for the thermal atomic layer deposition of Ru on itself. The slab was cut from the crystal at rev-vdW-DF2's lattice (a = 2.711, c = 4.276 Å), and is 6.4 Å thick, with its lowest 50% of atoms held. In rev-vdW-DF2's tests of this slab with Cl, CO and an adatom, a finer k-mesh than the energies' moved an energy of adsorption by up to 0.01 eV (0.5%), a wider cell (where the site was the same) by 0.01 eV (0.6%), and more held layers by 0.07 eV (3.3%), where the percentages are of those energies' mean size.", "method": "Plane-wave PAW DFT in our DFT code. rev-vdW-DF2 made the structures and vibrations, from starts that learned potentials proposed, and r²SCAN+rVV10, optB88-vdW and RPBE are single points on those structures. optB88-vdW is close kin to rev-vdW-DF2, so their agreement shows little. RPBE has no dispersion, so it binds large fragments too weakly, to the slab and to each other. A star marks what is adsorbed. Energies are electronic, with no zero-point energy unless they say so. PET-MAD ran with D3 dispersion. The slab is Ru100, with its lowest 50 atoms held, in a cell of 1.59 nm² by 27.5 Å, with a dipole correction. Its k-mesh is 2×2 shifted for structures and 3×3 shifted for energies, which are extrapolated from a Gaussian smearing of 0.2 eV. Each energy had a search for lower electronic states. rev-vdW-DF2's also tested for a magnet, and the other methods have spin only where it found one. In a bond or a structure the slab's atoms are marked (s) and the layer's (l), and z is from the slab's highest atom under the layer alone. Atoms count as bonded within 1.22 times the sum of their covalent radii plus 0.1 Å, and hollows of different stacking aren't told apart. Wavenumbers are with the slab held still, so by the reduced mass the stretch of a bond to one of its atoms is too low, by up to about half where that atom is much the lighter. The layer is held still too, so the stretch of a heavy atom's bond to one of its light atoms can be several times too low. The layer's copies are spectators, and whatever the equation names is added to them. Every structure has that same count, which stay whole on the slab but are arranged anew, and its energy is taken against the layer alone, as its own search arranged it, which needn't be the lowest way. What is added can squeeze the spectators into the rest of a small cell, which can cost more than on a wide face at this coverage. Only a metal atom that is added, bare or in a complex, may bond to spectators, and not if one of its ligands is their like. Any other bond to one counts as another species, and so as another step. Whether such a layer would form, or last at a process's temperature, isn't tested here. Each reactant and product is at its lowest found, in a cell of its own with the whole layer. But Ru(PhEt)(chd)* was sought by landing the free molecule, so a lower form may lie behind a barrier. A path may pass through such a form, and the values still count from the given one.", "the_layer_alone_in_rev-vdW-DF2": {"copies_by_their_bonds": {"N to 3 Ru": 6}}, "search": "The learned potential PET-MAD began 64 scans, tried tops in 176 further arrangements of the spectators, and refined the lowest. DFT tried 4 of its lowest paths, and a lower one may exist. Moves between sites, of the spectators too, are taken to be faster than the step.", "known_errors": ["Against 15 barriers of small molecules on Ru, Rh, Ir and NiAl, derived from measurements (three are those of functionals that match molecular beams, one of them RPBE), the mean absolute error was 0.41 eV (46% of the mean size) in rev-vdW-DF2, 0.50 (55%) in r²SCAN+rVV10, 0.35 (39%) in optB88-vdW and 0.16 (18%) in RPBE. On average rev-vdW-DF2 put the 7 from the gas 0.56 eV (77%) too low, the 5 splittings on the surface 0.29 eV (31%) too low and the 3 recombinations 0.28 eV (22%) too high. In rev-vdW-DF2, 29 differences between them of over 0.2 eV (0.87 on average) were 58% off, and 86% had the right sign. So rev-vdW-DF2 missed our pass mark (0.2 eV and 25%, with differences under 50% off and 85% right in sign). RPBE met it. Trends between faces are barely tested. No measured case had a halogen, a precursor or a large ligand, or was on Mo or a silicide.", "In all 26 whole reactions that were checked against tabulated enthalpies (of metal halides, carbonyls and RuO₄), all four methods put the way from the gaseous precursor to the film too far uphill, by a mean 1.6 to 1.9 eV a molecule (47% to 57% of the mean size). Their spread doesn't show this error, and how it's shared among the steps is unknown.", "That check is of clean faces. Among spectators only two values were checked, water's binding among O on Ru and CO's barrier to burning among O on Rh (with 0.44 of a layer, against the measured 0.5), and the mean absolute error was 0.18 eV (20% of the mean size) in rev-vdW-DF2, 0.33 (37%) in r²SCAN+rVV10, 0.18 (21%) in optB88-vdW and 0.27 (30%) in RPBE. These are too few for a pass.", "A lower arrangement may exist. A fragment that is no step's reactant has seldom had such a start.", "Of 161 random states and tops on covered faces, a search twice as long from another seed found one lower by over 0.1 eV for 29 (18%), by 1.12 eV at most, and only a higher one for 25. It found one for 1 of the 2 that had none.", "In 14 random cases with no spin in the narrower cells, VASP's r²SCAN+rVV10 gave the saddles' heights over their two ends within 0.008 eV of this program's on average (1.0% of their mean size), and 0.04 eV at worst."], "outcome": "The top is a saddle that was converged on DFT's forces, with a negative curvature along its mode. DFT relaxations from its two sides gave the structures before and after it. Those could stop at 0.05 eV/Å, so either may be a shelf and no true minimum.", "top_above_the_reactants_eV": {"covered": {"rev-vdW-DF2": 1.15, "r²SCAN+rVV10": 1.21, "optB88-vdW": 1.14, "RPBE": 1.3, "range": "0.16 eV, 13% of their mean size (0.07 eV without RPBE)"}}, "top_above_the_free_molecule_eV": {"covered": {"rev-vdW-DF2": -0.16, "r²SCAN+rVV10": -0.52, "optB88-vdW": -0.11, "RPBE": 2.42, "range": "2.94 eV, 366% of their mean size (0.41 eV without RPBE)", "signs": "differ, but only by RPBE's"}}, "rates": {"about": "By transition-state theory, at kT/h over the highest in free energy of the top and the two sides, with no tunnelling, diffusion or count of equivalent paths. Where two fragments meet, a constant is per site, and is to be multiplied by both coverages. The adsorbate's atoms vibrate harmonically on a rigid slab, with imaginary modes and those under 50 cm⁻¹ raised to that, which understates the entropy of what is loosely bound. They leave out the layer's own vibrations and the entropy of its arrangements. The products apart have no energy here, so no rise to them is counted.", "°C": [200, 300, 400], "forward": {"rev-vdW-DF2_zero_point_change_to_the_top_eV": -0.09, "rev-vdW-DF2_prefactor_over_the_top_at_300_°C_per_s": "4.1e+12", "log10_rate_constant_per_s": {"rev-vdW-DF2": [1.3, 3.3, 4.7], "r²SCAN+rVV10": [0.7, 2.8, 4.3], "optB88-vdW": [1.5, 3.4, 4.8], "RPBE": [-0.3, 2.0, 3.6], "range": [1.8, 1.4, 1.2], "range_without_RPBE": [0.8, 0.6, 0.5]}}, "from_the_gas": {"about": "Of an ideal gas that is trapped at every collision, and then either leaves or takes this step, on 15 sites a nm². It assumes a free way to where the path begins, which may be a ready hole in the layer, so the real chance may be orders of magnitude lower.", "collisions_per_site_and_s_at_10_Pa": [4800.0, 4300.0, 4000.0], "log10_chance_per_collision_if_the_way_in_is_free": {"rev-vdW-DF2": [-2.8, -3.2, -3.4], "r²SCAN+rVV10": [0.0, -0.3, -0.8], "optB88-vdW": [-3.2, -3.6, -3.8], "RPBE": [-30.1, -25.8, -22.7], "range": [30.1, 25.5, 21.9], "range_without_RPBE": [3.2, 3.3, 3.0]}}}, "in_rev-vdW-DF2": {"apart": {"Ru(PhEt)(chd)*": "C to 1 Ru (×5)"}, "along_the_path": {"before": {"eV_against_the_top_on_the_structures_mesh": -0.1, "parting_Ru1–C14_Å": 2.14, "bonded": "C to 1 Ru (×5)"}, "top": {"eV_against_the_top_on_the_structures_mesh": 0.0, "parting_Ru1–C14_Å": 2.24, "bonded": "C to 1 Ru (×4); C to 2 Ru"}, "after": {"eV_against_the_top_on_the_structures_mesh": -2.5, "parting_Ru1–C14_Å": 4.76, "bonded": "Ru to 4 Ru; C to 1 Ru (×3); Ru to a spectator's N"}}, "at_the_top": {"bonds_to_the_slab_Å": {"C10–Ru(s)": [2.2], "C12–Ru(s)": [2.5], "C14–Ru(s)": [2.14], "C16–Ru(s)": [2.46, 2.47], "C18–Ru(s)": [2.18]}, "own_bonds_Å": {"C2–C6": 1.52, "C6–C9": 1.51, "C9–C10": 1.44, "C10–C12": 1.45, "Ru1–C14": 2.24, "C12–C14": 1.44, "Ru1–C16": 2.32, "C14–C16": 1.47, "C16–H17": 1.15, "C9–C18": 1.43, "C16–C18": 1.46, "Ru1–C20": 2.09, "Ru1–C22": 2.09, "C20–C22": 1.44, "Ru1–C24": 2.12, "C22–C24": 1.43, "C24–C26": 1.51, "C26–C29": 1.54, "Ru1–C32": 2.13, "C20–C32": 1.44, "C29–C32": 1.52}, "bader_charge_e": -0.41, "bader_charges_e": {"Ru1": 0.43, "C2": 0.02, "C6": 0.03, "C9": -0.05, "C10": -0.1, "C12": -0.1, "C14": -0.23, "C16": -0.25, "C18": -0.11, "C20": -0.11, "C22": -0.11, "C24": -0.08, "C26": 0.05, "C29": 0.05, "C32": -0.09}, "work_function_eV": {"the_layer_alone": 4.18, "with_it": 3.69}, "wavenumbers_cm-1": "50i 35 41 52 66 71 83 90 115 123 140 196 212 242 249 255 315 369 396 407 414 445 459 478 502 519 544 568 595 598 684 706 717 738 766 769 781 803 804 826 834 843 868 880 896 946 954 968 977 986 1004 1039 1041 1051 1059 1088 1104 1110 1130 1150 1206 1208 1238 1254 1274 1290 1300 1310 1324 1346 1354 1372 1390 1395 1406 1411 1422 1436 1436 1448 1453 2491 2499 2584 2887 2901 2922 2930 2931 2940 2994 2999 3005 3006 3014 3060 3064 3076 3092", "to_the_nearest_spectators_Å": ["H31–H(l) 1.88", "H5–H(l) 2.37", "H15–N(l) 2.43"]}}, "notes": ["The clean face's top is no saddle.", "In RPBE the reactant lies above the free molecule at this structure, so barriers and rates from that state mean little there."], "doubts": ["The barrier to getting through the layer from the gas has no estimate here, and may be what limits this step."], "run_times": ["a search for a fragment's layers with the learned potential PET-MAD (162 atoms): 2,599 s on 16 vCPUs (AMD EPYC).", "anneals by molecular dynamics, and relaxations with a learned potential, and not DFT (112 atoms): 93 s on one shared H100.", "relaxations with a learned potential, and not DFT (112 atoms): 1 s on one shared H100.", "rev-vdW-DF2 relaxation of a slab in our DFT code, 4 runs (112 atoms): 84 to 139 s each on 16 vCPUs (AMD EPYC).", "rev-vdW-DF2 single point on a slab in our DFT code, with a search for lower electronic states, 3 runs (112 atoms): 53 to 820 s each on 16 vCPUs (AMD EPYC).", "a search for a fragment's poses with the learned potential PET-MAD (133 atoms): 677 s on 16 vCPUs (AMD EPYC).", "a search for a step's saddles with the learned potential PET-MAD, 2 runs (133 to 145 atoms): 4,969 to 8,703 s each on 16 vCPUs (AMD EPYC).", "a search for a fragment's poses among spectators with the learned potential PET-MAD (145 atoms): 406 s on 16 vCPUs (Intel Xeon).", "a run of our DFT code that needed more memory, 7 runs (145 atoms): 353 to 8,352 s each on 16 vCPUs (AMD EPYC, Intel Xeon).", "rev-vdW-DF2 search for a saddle and its ends in our DFT code, with the learned potential PET-MAD choosing the steps (145 atoms): 9,104 s on 32 vCPUs (AMD EPYC).", "r²SCAN+rVV10 single point on a slab in our DFT code, with a search for lower electronic states, 2 runs (112 to 145 atoms): 317 to 625 s each on 16 vCPUs (AMD EPYC).", "optB88-vdW single point on a slab in our DFT code, with a search for lower electronic states, 2 runs (112 to 145 atoms): 142 to 182 s each on 16 vCPUs (AMD EPYC).", "RPBE single point on a slab in our DFT code, with a search for lower electronic states, 2 runs (112 to 145 atoms): 80 to 154 s each on 16 vCPUs (AMD EPYC).", "rev-vdW-DF2 single point on a slab in our DFT code, with a search for lower electronic states (145 atoms): 336 s on 32 vCPUs (AMD EPYC).", "rev-vdW-DF2 force constants of an adsorbate by finite differences in our DFT code, 6 runs (145 atoms): 1,285 to 5,337 s each on 32 vCPUs (AMD EPYC, Intel Xeon)."]}